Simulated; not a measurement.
{"formula": "CuInGaO4", "space_group": "R3m", "property": "electric field gradients and quadrupole couplings", "method": {"name": "r²SCAN+U (U = 3 eV on Cu)", "program": "dft", "known_error": "In our tests on 74 crystals, none a known magnet or with a U, 83 quadrupole couplings lay typically 10% from the measured ones, but small ones can be far off, and in four salts with nearly degenerate d orbitals Fe's Mössbauer splittings were mostly 1.6 to 3 times too large."}, "notes": ["The gradients are for atoms at rest. Vzz is the tensor's principal value of largest size. A coupling is the size of eQVzz/h, for the isotope's tabulated quadrupole moment Q (Stone, IAEA, INDC(NDS)-0833, 2021). A site's number counts its element's sites in the structure's order.", "Spin–orbit coupling is left out, which can move the gradients at and beside In. In our tests it moved some heavy elements' by next to nothing, and Bi's in Bi₂Se₃ by over half.", "The gradients are those of the magnetic state, whose order, uneven filling of the orbitals or slight distortion can give a site a gradient or an asymmetry that the structure's symmetry forbids. Where it makes a site's atoms differ, the largest is given. An NQR line leaves out the hyperfine field of that order, which would split it.", "The remaining notes are on the crystal's structure and ground state.", "In our tests on ten oxides and oxychlorides of divalent Cu, the gap in r²SCAN with a U missed measured ones by 0.4 eV on average, and was from 1.0 too narrow to 0.4 too wide.", "r²SCAN+U can choose the wrong magnetic order, or give one to a crystal that really has none."], "caution": "The crystal's structure or ground state is in some doubt; see the notes after the results.", "values": {"sites": {"Cu": {"Vzz_1e21_V_per_m2": 28.9, "asymmetry": 0.0, "Vzz_axis": "along c (towards a neighbouring O)", "isotope": "63Cu", "quadrupole_coupling_size_MHz": 154, "highest_NQR_line_MHz": 76.9}, "In": {"Vzz_1e21_V_per_m2": 10.5, "asymmetry": 0.0, "isotope": "115In", "quadrupole_coupling_size_MHz": 196, "highest_NQR_line_MHz": 32.7}, "Ga": {"Vzz_1e21_V_per_m2": -11.0, "asymmetry": 0.0, "isotope": "69Ga", "quadrupole_coupling_size_MHz": 45.5, "highest_NQR_line_MHz": 22.7}, "O1": {"Vzz_1e21_V_per_m2": -5.92, "asymmetry": 0.0, "isotope": "17O", "quadrupole_coupling_size_MHz": 3.67, "highest_NQR_line_MHz": 1.1}, "O2": {"Vzz_1e21_V_per_m2": 1.98, "asymmetry": 0.0, "isotope": "17O", "quadrupole_coupling_size_MHz": 1.22, "highest_NQR_line_MHz": 0.367}, "O3": {"Vzz_1e21_V_per_m2": 2.62, "asymmetry": 0.0, "isotope": "17O", "quadrupole_coupling_size_MHz": 1.62, "highest_NQR_line_MHz": 0.487}, "O4": {"Vzz_1e21_V_per_m2": 0.3, "asymmetry": 0.0, "isotope": "17O", "quadrupole_coupling_size_MHz": 0.188, "highest_NQR_line_MHz": 0.056}}}, "structure": {"cell": {"a": 3.4, "c": 24.232}, "sites": [["Cu", "3a", 0, 0, 0], ["In", "3a", 0, 0, 0.2147], ["Ga", "3a", 0, 0, 0.425], ["O", "3a", 0, 0, 0.0874], ["O", "3a", 0, 0, 0.3466], ["O", "3a", 0, 0, 0.5033], ["O", "3a", 0, 0, 0.9204]], "relaxed_in": "r²SCAN+U (U = 3 eV on Cu)", "starting_structure": "a calculated one from the Alexandria database"}, "ground_state": {"method": "r²SCAN+U", "program": "dft", "energy_above_hull_meV_per_atom": 68, "magnetic_order": "ferromagnetic", "kind_of_order_is_decided_in_this_method": false}, "notes_on_the_results": {"notes": ["By Löwdin's projections, Cu's d orbitals hold 9.25 electrons, and dxy + dx²−y² − (dxz + dyz)/2 − dz² is +0.69, with z along the axis of Vzz. These counts move charge from anions to cations, so they compare only between sites with like neighbours, and to about 0.03 electron. A positive imbalance makes Vzz more positive, but uneven p orbitals, which aren't counted, often outweigh it.", "The remaining notes are on the crystal's structure and ground state.", "The magnetic order is undecided, since the lowest states are too close to rank with confidence.", "The electrons with a U may settle in several states, and this is the lowest that a search found in this cell."]}, "run_times": {"this_property": ["r²SCAN+U single point with electric field gradients (7 atoms, 578 k-points, spin-polarised): 40 s on 4 vCPUs (AMD EPYC).", "r²SCAN+U single point (7 atoms, 578 k-points, spin-polarised): 44 s on 4 vCPUs (AMD EPYC).", "Together these used 5.6 vCPU-minutes."]}}